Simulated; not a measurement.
{"formula": "SnBrCl", "space_group": "Pnma", "property": "Seebeck coefficient against doping and temperature", "of": {"carriers": "holes"}, "method": {"name": "Boltzmann equation at a constant relaxation time, on r²SCAN's bands with spin–orbit coupling and without rVV10", "program": "The DFT code and BoltzTraP2 26.3.1", "known_error": "In our only tests with gaps over 1 eV in r²SCAN, on three oxides and TiCoSb, whose gaps reach 2.2 eV, it fell short of all 14 measured coefficients, typically by a third. Our checks add no k-points between the lines that a note describes, so a value can occasionally be off by several times what they show, above all where many bands cross near an edge, as in a supercell."}, "notes": ["Each mass is that of one parabolic band with as many holes and the same conductivity or Seebeck coefficient.", "The values without an axis are for grains of all orientations side by side.", "While one sign of carrier conducts, the coefficient depends on how the relaxation time changes with energy, and not on its length. The second set of values has scattering in proportion to the density of states, which in doped crystals missed measurements by more, nearly always falling short, and sometimes had the wrong sign.", "Doping only moves the Fermi level in the static crystal's bands, which is crude at 10²¹ per cm³. Phonon drag and polarons are left out, and whether the crystal can be so doped or so heated isn't calculated.", "The remaining notes are on the crystal's structure and ground state.", "The gap of a halide in r²SCAN+rVV10 is typically 25 to 35% too narrow, by our tests."], "caution": "Some of these results are doubtful; see the notes after them.", "structure": {"cell": {"a": 8.3, "b": 4.18, "c": 9.817}, "sites": [["Sn", "4c", 0.1406, 0.25, 0.162], ["Br", "4c", -0.0038, 0.25, 0.6736], ["Cl", "4c", 0.3489, 0.25, 0.445]], "relaxed_in": "r²SCAN+rVV10", "starting_structure": "a calculated one from the Materials Cloud three-dimensional crystals database, as copied in the data set Massive Atomic Diversity"}, "values": {"net_doping_per_cm3": [1e+18, 1e+19, 1e+20, 1e+21], "seebeck_coefficient_microvolt_per_K": {"300 K": [666, 468, 274, 106], "600 K": [748, 550, 352, 162], "900 K": [788, 590, 392, 196]}, "seebeck_coefficient_with_scattering_by_density_of_states_microvolt_per_K": {"300 K": [612, 414, 224, 67], "600 K": [700, 502, 305, 121], "900 K": [749, 550, 353, 162]}, "seebeck_coefficient_by_axis_microvolt_per_K": {"a": {"300 K": [672, 474, 280, 113], "600 K": [758, 559, 362, 172], "900 K": [798, 599, 401, 205]}, "b": {"300 K": [670, 472, 277, 102], "600 K": [744, 546, 348, 155], "900 K": [781, 582, 384, 188]}, "c": {"300 K": [638, 440, 247, 92], "600 K": [732, 534, 337, 155], "900 K": [782, 584, 386, 195]}}, "conductivity_over_relaxation_time_1e18_per_ohm_m_s": {"300 K": [0.018, 0.18, 1.8, 16], "600 K": [0.015, 0.15, 1.5, 14], "900 K": [0.013, 0.13, 1.3, 12]}, "conductivity_over_relaxation_time_by_axis_1e18_per_ohm_m_s": {"a": {"300 K": [0.021, 0.21, 2.0, 20], "600 K": [0.019, 0.19, 1.9, 18], "900 K": [0.017, 0.17, 1.6, 16]}, "b": {"300 K": [0.026, 0.26, 2.6, 24], "600 K": [0.022, 0.22, 2.2, 20], "900 K": [0.018, 0.18, 1.8, 17]}, "c": {"300 K": [0.0069, 0.069, 0.65, 4.9], "600 K": [0.0049, 0.049, 0.48, 4.1], "900 K": [0.0039, 0.039, 0.39, 3.5]}}, "fermi_level_below_the_valence_band_top_eV": {"300 K": [-0.13, -0.07, -0.01, 0.08], "600 K": [-0.33, -0.21, -0.09, 0.06], "900 K": [-0.54, -0.37, -0.19, 0.01]}, "conductivity_mass_in_electron_masses": {"300 K": [1.6, 1.6, 1.6, 1.7], "600 K": [1.8, 1.8, 1.8, 2.0], "900 K": [2.2, 2.2, 2.2, 2.4]}, "seebeck_mass_in_electron_masses": {"300 K": [3.8, 3.8, 3.8, 3.8], "600 K": [3.6, 3.6, 3.6, 3.4], "900 K": [3.3, 3.3, 3.2, 3.1]}, "highest_power_factor_over_relaxation_time_1e10_W_per_m_K2_s": {"300 K": 19, "600 K": 37, "900 K": 46}, "doping_at_that_power_factor_per_cm3": {"300 K": 6e+20, "600 K": 9e+20, "900 K": 1e+21}, "seebeck_coefficient_at_that_power_factor_microvolt_per_K": {"300 K": 143, "600 K": 174, "900 K": 196}, "gap_of_these_bands_eV": 2.89}, "ground_state": {"method": "r²SCAN+rVV10", "program": "dft", "energy_above_hull_meV_per_atom": 0, "magnetic_order": "none"}, "notes_on_the_results": {"notes": ["The bands have a gap of 2.89 eV, against a gap of 2.96 eV without spin–orbit coupling.", "Within 0.3 eV of their top, the valence bands have maxima at the zone-boundary point k = (0, 0.5, 0.5) (one valley, shared by 2 bands), at the zone-boundary point k = (0, 0, 0.5) (one valley, shared by 2 bands), at the zone-boundary point k = (0.5, 0, 0.5) (one valley, 0.28 eV lower) and at a point near k = (0, 0.19, 0) (2 valleys, 0.29 eV lower). Here k is in the reciprocal axes of the conventional cell. Valleys with a barrier of under 15 meV between them count as one. Where two bands cross, the interpolation can make the crossing look like a valley.", "The sums count the calculated bands' states within 1.2 eV of the band edges, with BoltzTraP2's limit on the Fermi function's argument (fd._FD_XMAX) set to 60. For the second set, our script finds the mean squared velocity at each energy in bins of 0.005 meV, on up to eight randomly shifted k-meshes.", "BoltzTraP2 interpolated the bands from 403 k-points that symmetry leaves distinct, and misses further points near the edges by about 1 meV. The crystal's lattice planes lie up to 9.8 Å apart, so each k-point near a band edge was put on a line of 12 across the zone, at right angles to those planes. As a check, the sums were repeated with lines of half as many, and with a Fourier series that is smoother from one line to the next, each time with other random shifts. That changes the given tables of Seebeck coefficients and conductivities by 1% or less, with a coefficient's size taken as at least 86 μV/K and at most 500.", "The highest power factor is sought among the dopings of 10¹⁷ to 10²¹ per cm³ that give the coefficient the carriers' own sign, and leave the Fermi level within 0.5 eV of the gap. At 900 K it is still rising at one of those limits."]}, "run_times": {"this_property": ["r²SCAN single point, 2 runs (12 atoms): 8 s (36 k-points) and 13 s (120 k-points) on 4 vCPUs (AMD EPYC).", "r²SCAN single point with band energies (12 atoms, 36 k-points, bands at 68 k-points): 9 s on 16 vCPUs (AMD EPYC).", "r²SCAN single point with band energies, 2 runs (12 atoms, 36 k-points): 9 s (bands at 7 k-points) and 12 s (bands at 28 k-points) on 4 vCPUs (AMD EPYC).", "r²SCAN+SOC single point with band energies, 3 runs (12 atoms, 36 k-points): from 13 s (bands at 30 k-points) to 38 s (bands at 120 k-points) on 16 vCPUs, summing to 70 s.", "r²SCAN+SOC single point with band energies (12 atoms, 36 k-points, bands at 212 k-points): 1.7 min on 16 vCPUs (Intel Xeon).", "BoltzTraP2, band interpolation and Boltzmann transport, 3 runs (12 atoms, 11 bands): from 9 s to 14 s (both of those: 403 irreducible k-points) on 4 vCPUs (AMD EPYC), summing to 37 s.", "BoltzTraP2, band interpolation and search for valleys (12 atoms, 11 bands, 197 irreducible k-points): 3 s on 4 vCPUs (Intel Xeon).", "Together these used 53 vCPU-minutes."]}}